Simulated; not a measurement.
{"formula": "Rb2Li3AlO4", "space_group": "Ibam", "property": "spin–orbit splittings at the band edges", "method": {"name": "r²SCAN with spin–orbit coupling", "program": "dft", "known_error": "In our tests on 11 semiconductors with no atom heavier than tellurium, r²SCAN's split-off energies were typically 5% under the measured ones (in Carrier and Wei, arXiv:cond-mat/0403409), while its gaps are usually too narrow, and its spin splittings have had only one test against measurement (Sakano et al., arXiv:1205.3005)."}, "notes": ["The bands, and so the gap, were made self-consistent with spin–orbit coupling, with no atom moved.", "The crystal has an inversion, which with time reversal keeps every level twofold, so no band's spins are split.", "Coordinates of k are in the reciprocal axes of the conventional cell.", "The remaining notes are on the crystal's structure and ground state.", "The gap in r²SCAN is typically 20 to 30% too narrow, by our tests."], "structure": {"cell": {"a": 4.848, "b": 9.602, "c": 11.352}, "sites": [["Rb", "8j", 0.2311, 0.1298, 0], ["Li", "4a", 0, 0, 0.25], ["Li", "8g", 0, 0.239, 0.25], ["Al", "4b", 0.5, 0, 0.25], ["O", "16k", 0.225, 0.3857, 0.1726]], "relaxed_in": "r²SCAN", "starting_structure": "a guess, made by putting other elements into another crystal's structure, and relaxing or resizing it with learned potentials"}, "values": {"r²SCAN_gap_without_the_coupling_eV": 4.89, "r²SCAN_gap_with_the_coupling_eV": 4.89, "valence_top_at": "zone-boundary point k = (0, 0, 1)", "conduction_bottom_at": "Γ", "valence_spin_splitting_meV": 0, "valence_spin_splitting_coefficient_α_eV_Å": 0, "conduction_spin_splitting_meV": 0, "conduction_spin_splitting_coefficient_α_eV_Å": 0}, "ground_state": {"method": "r²SCAN", "program": "dft", "energy_above_hull_meV_per_atom": 0, "magnetic_order": "none"}, "notes_on_the_results": {"notes": ["Without the coupling, neither edge is a threefold level that lies clear of the other bands, so no split-off energy is given."]}, "run_times": {"this_property": ["r²SCAN+SOC single point with band energies (20 atoms, 45 k-points, with a search for the band edges over many further k-points): 8 s on 16 vCPUs (AMD EPYC)."]}}